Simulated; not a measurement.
{"formula": "Dy2TiO5", "space_group": "Pnma", "property": "lattice thermal conductivity", "of": {"temperature_K": 300}, "method": {"name": "the phonons' Boltzmann equation with three-phonon, four-phonon and isotope scattering, and wave-like tunnelling between branches, on forces from r²SCAN", "program": "Our DFT code, phono3py 4.13 and FourPhonon 1.3, with our own scripts for the force constants", "known_error": "In our test of r²SCAN near 300 K on 44 crystals that are bonded in three dimensions, it lay typically 13% above single crystals' measured values and 50% above polycrystals', and one in ten was off by a factor of 2."}, "notes": ["The crystal is taken as perfectly ordered, and any mixing of its elements on one kind of site, as in a solid solution, would usually lower the conductivity, and greatly if their masses differ widely.", "The conductivity is a mean over directions, for the perfect lattice as it is at 0 K, whether or not that survives to this temperature.", "The force constants were fitted to the forces in 46 randomly displaced supercells, with Born charges found by perturbation theory in our DFT code with r²SCAN.", "The strongest bonds set the cubic forces' share, which says little of a loosely held atom.", "The carriers' medians are weighted by the heat that each mode carries, and that of the free path needn't be the product of the other two. These medians follow whichever modes still carry the heat, so more scattering can raise them.", "Branches are counted from the lowest at each wavevector.", "The phonons' mesh has 165 wavevectors, and a listed mode's share of the heat is that of all its equivalent wavevectors together. The modes nearest Γ also stand for the longer waves that the mesh misses, so their shares, and those of the lowest frequencies, depend on the mesh.", "Tunnelling between branches is in the conductivity, and is left out of the shares of the heat and of the medians.", "The 4f levels of Dy, which scatter phonons and hold heat in a real crystal, are left out.", "An element's sites are numbered in the order in which the structure lists them.", "Wavevectors q are in the reciprocal axes of the conventional cell.", "Our tests of these vibrations against measurement had no crystal with a partly filled 4f shell in the core.", "The remaining notes are on the crystal's structure and ground state.", "Dy is calculated as trivalent, with its 4f electrons held in the core, so their moment and levels are left out. Its PAW file is pslibrary's, regenerated with an added f projector that was set by agreement with VASP.", "The gap in r²SCAN is usually too narrow, but the 4f levels that are left out, above all Pr's and Tb's, can really lie inside a wide gap, and make the real one narrower still."], "caution": "The crystal's structure or ground state is in some doubt; see the notes after the results.", "values": {"conductivity_W_per_m_K": 7.5, "conductivity_by_axis_W_per_m_K": {"a": 5.8, "b": 10, "c": 6.3}, "isotopically_pure_conductivity_W_per_m_K": 7.5, "conductivity_in_100_nm_grains_W_per_m_K": 4.2, "conductivity_by_axis_within_one_100_nm_grain_W_per_m_K": {"a": 3.1, "b": 6.2, "c": 3.3}, "frequency_below_which_heat_is_carried_in_100_nm_grains_cm-1": {"50%": 75, "90%": 274}, "percent_of_heat_by_the_lowest_three_branches_in_100_nm_grains": 50, "lattice_thermal_diffusivity_mm2_per_s": 3.1, "isochoric_heat_capacity_MJ_per_m3_K": 2.4, "heat_carriers": {"median_free_path_nm": 74, "median_speed_km_per_s": 2.9, "median_lifetime_ps": 23, "percent_of_heat_capacity_that_carries_half_the_heat": 0.52}, "frequency_below_which_heat_is_carried_cm-1": {"50%": 51, "90%": 142}, "percent_of_heat_by_frequency_cm-1": {"0 to 50": 49, "50 to 100": 35, "100 to 150": 7, "150 to 200": 3, "200 to 250": 1, "250 to 300": 1, "over 300": 5}, "percent_of_heat_by_branch": {"1": 21, "2": 32, "3": 16, "4": 5, "5": 5, "6": 1, "7 to 96": 19}, "modes_that_carry_the_most_heat": [{"branch": 2, "at": "q = (0, 1/11, 0)", "equivalent_wavevectors": 2, "frequency_cm-1": 32, "speed_km_per_s": 3.7, "lifetime_ps": 150, "percent_of_heat": 6.5}, {"branch": 3, "at": "q = (1/5, 0, 0)", "equivalent_wavevectors": 2, "frequency_cm-1": 36, "speed_km_per_s": 5.4, "lifetime_ps": 82, "percent_of_heat": 5.1}, {"branch": 2, "at": "q = (0, 0, 1/3)", "equivalent_wavevectors": 2, "frequency_cm-1": 37, "speed_km_per_s": 3.4, "lifetime_ps": 100, "percent_of_heat": 5.0}, {"branch": 2, "at": "q = (1/5, 0, 1/3)", "equivalent_wavevectors": 4, "frequency_cm-1": 42, "speed_km_per_s": 3.2, "lifetime_ps": 57, "percent_of_heat": 3.6}, {"branch": 2, "at": "q = (1/5, 1/11, 0)", "equivalent_wavevectors": 4, "frequency_cm-1": 37, "speed_km_per_s": 3.4, "lifetime_ps": 60, "percent_of_heat": 3.5}, {"branch": 3, "at": "q = (0, 1/11, 0)", "equivalent_wavevectors": 2, "frequency_cm-1": 49, "speed_km_per_s": 5.6, "lifetime_ps": 33, "percent_of_heat": 3.1}, {"branch": 1, "at": "q = (1/5, 1/11, 0)", "equivalent_wavevectors": 4, "frequency_cm-1": 33, "speed_km_per_s": 3.0, "lifetime_ps": 62, "percent_of_heat": 2.7}, {"branch": 1, "at": "q = (1/5, 0, 1/3)", "equivalent_wavevectors": 4, "frequency_cm-1": 36, "speed_km_per_s": 2.8, "lifetime_ps": 54, "percent_of_heat": 2.6}], "heat_capacity_weighted_anharmonic_linewidth_percent_of_frequency": 2.1, "cubic_forces_at_classical_thermal_displacements_percent_of_harmonic": 14, "four_phonon_percent_of_heat_carrying_phonons_scattering": 3, "tunnelling_percent_of_conductivity": 7}, "structure": {"cell": {"a": 10.326, "b": 3.681, "c": 11.233}, "sites": [["Dy", "4c", 0.1159, 0.25, 0.2237], ["Dy", "4c", 0.1364, 0.25, 0.5559], ["Ti", "4c", 0.1734, 0.25, 0.8809], ["O", "4c", 0.006, 0.25, 0.846], ["O", "4c", 0.2242, 0.25, 0.043], ["O", "4c", 0.2557, 0.25, 0.7297], ["O", "4c", 0.264, 0.25, 0.3836], ["O", "4c", 0.4937, 0.25, 0.105]], "relaxed_in": "r²SCAN", "starting_structure": "a calculated one from the Materials Project"}, "ground_state": {"method": "r²SCAN", "program": "our DFT code", "energy_above_hull_meV_per_atom": 0, "magnetic_order_without_4f_moments": "none"}, "notes_on_the_results": {"notes": ["The conductivity would be 3% higher without four-phonon scattering, and unchanged in the relaxation-time approximation.", "Our own correction for the longest sound waves, which phono3py's mesh samples poorly, gives 19% of the conductivity.", "The grains' walls are taken to scatter every phonon. The conductivity in grains includes 0.52 W/(m K) of tunnelling, which was calculated again with the walls' scattering added to the modes' widths. The values by axis within one grain include tunnelling.", "Tunnelling isn't calculated again for the mean values without four-phonon scattering and with one isotope of each element, but is held at 0.52 W/(m K).", "By the fitted force constants, the lowest optical mode at Γ is 75 cm⁻¹, with 66% of its kinetic energy on Dy (66% on Dy1), 18% on Ti and 16% on O; and the lowest mode of the waves that double the cell, at q = (0, 0, 1/2), is 45 cm⁻¹, moving the atoms mostly along a, with 73% of its kinetic energy on Dy (38% on Dy1 and 35% on Dy2) and 17% on O. A mode can be low because its atoms are heavy, so these shares needn't show which atom is held most loosely.", "A separate calculation of its harmonic spectrum, by frozen waves, found no imaginary mode at its own wavevectors.", "The remaining notes are on the crystal's structure and ground state.", "Learned potentials relaxed some other structures of this formula and put them higher, and DFT didn't calculate them, so one may still be lower."]}, "run_times": {"this_property": ["Drawing of randomly displaced supercells: 2 s on 4 vCPUs (Intel Xeon).", "Our DFT code, r²SCAN single point, 50 runs: from 12 s (160 atoms, 1 k-point) to 72 s (160 atoms, 2×2×2 k-mesh) on 16 vCPUs, summing to 21 min.", "Our DFT code, r²SCAN DFPT permittivity and Born charges with their ground state (32 atoms, 24 k-points, 128-point k-mesh for the field's response in a reduced basis): 4.5 min on 16 vCPUs (AMD EPYC).", "phono3py and FourPhonon, phonon Boltzmann transport with three-phonon scattering and randomly sampled four-phonon processes, after a fit of force constants to given forces (32 atoms, 165 three-phonon q-points): 8.2 min on 16 vCPUs (AMD EPYC).", "Together these used 8.9 vCPU-hours."]}}